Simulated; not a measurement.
{"formula": "Ni3TeO6", "space_group": "R-3", "property": "effective masses", "method": {"name": "r²SCAN+U without spin–orbit coupling or phonons, as the bare bands' conductivity masses, averaged over each edge's carriers at 300 K", "program": "The DFT code and BoltzTraP2 26.3.1"}, "notes": ["A carrier's mass is the harmonic mean over directions.", "The distance to the next band is the least at one k-point, among the states within 0.1 eV of the edge.", "The masses are averaged over magnetic domains.", "The moments are held in their order, which a real crystal may have lost at 300 K. Another order, even of nearly the same energy, can halve or double a heavy mass.", "These masses can depend strongly on the U, and with the same U two codes differed by a quarter in one of our tests. Real carriers in such a crystal may hop as small polarons, which are left out.", "Coordinates of k are in the reciprocal axes of the conventional cell.", "The remaining notes are on the crystal's structure and ground state.", "In our tests on oxides of divalent Mn or Ni, the gap in r²SCAN with a U was mostly too narrow, by up to 1.8 eV.", "r²SCAN+U can choose the wrong magnetic order, or give one to a crystal that really has none."], "caution": "Some of these results are doubtful; see the notes after them.", "structure": {"cell": {"a": 8.555, "c": 10.311}, "sites": [["Ni", "18f", 0.0446, 0.2644, 0.2088], ["Te", "3a", 0, 0, 0], ["Te", "3b", 0, 0, 0.5], ["O", "18f", 0.0259, 0.1882, 0.8837], ["O", "18f", 0.0302, 0.2026, 0.3989]], "relaxed_in": "r²SCAN+U (U = 2.4 eV on Ni)", "starting_structure": "a calculated one from the Alexandria database"}, "values": {"electron_mass_mₑ": 0.38, "electron_masses_by_direction_mₑ": {"in the ab plane": 0.37, "along c": 0.39}, "electron_density_of_states_mass_mₑ": 0.37, "effective_density_of_conduction_states_at_300_K_per_cm3": 5.6e+18, "conduction_bottom_at": "Γ", "distance_to_the_next_conduction_band_of_its_spin_eV": 0.87, "hole_mass_mₑ": 9.0, "hole_masses_by_direction_mₑ": {"in the ab plane": 9.2, "along c": 8.6}, "hole_density_of_states_mass_mₑ": 14, "effective_density_of_valence_states_at_300_K_per_cm3": 1.3e+21, "valence_top_at": "near k = (0.2, −0.07, 0.77)", "distance_to_the_next_valence_band_of_its_spin_eV": 0.02}, "ground_state": {"method": "r²SCAN+U", "program": "dft", "energy_above_hull_meV_per_atom": 39, "magnetic_order": "antiferromagnetic"}, "notes_on_the_results": {"notes": ["The remaining notes are on the crystal's structure and ground state.", "The crystal lies 39 meV per atom above another structure of this formula, a measured one (COD 2211031) in space group R3."], "on_the_method": {"known_error": "We have no test on magnets or on bands as narrow as its holes', whose masses depend strongly on the functional and the U, and whose real carriers often hop as small polarons."}}, "run_times": {"this_property": ["r²SCAN+U single point with band energies, 6 runs (20 atoms, 196 k-points, spin-polarised): from 52 s (bands at 1 k-point) to 2.4 min (bands at 320 k-points) on 16 vCPUs (AMD EPYC), summing to 10 min.", "BoltzTraP2, band interpolation and Boltzmann transport (20 atoms, 12 bands, 654 irreducible k-points): 11 s on 4 vCPUs (Intel Xeon).", "Together these used 2.7 vCPU-hours."]}}